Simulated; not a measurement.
{"formula": "Ba2Ge3", "space_group": "Cmcm", "property": "optical response and colour of a metal", "method": {"name": "r²SCAN", "program": "dft", "known_error": "In our tests on 21 metals, its reflectance near 633 nm missed the measured one by 4 percentage points in the median, but by 19 to 28 in copper, TiN and AuAl₂, and in an earlier test by 38 in VN."}, "notes": ["The spectrum is that of independent particles, without local fields or spin–orbit coupling. The free electrons' damping isn't calculated, but taken as 0.1 eV. The transitions between bands are smeared by 0.1 eV, and their lifetimes, which would smooth peaks and dips, are left out.", "A reflectance is a flat surface's at normal incidence, and the colour is that of its mirror reflection in daylight. They and ε are means over polarisations. The film is free-standing and has that mean ε, and the sunlight is AM1.5G. The sphere is far smaller than the wavelength, and a value for a range is a mean over photon energy. The dip is the lowest clear local minimum from 390 to 750 nm, and its place is only rough.", "The lowest plasmon is taken as the first energy at which ε₁ rises through zero with an ε₂ under 2, or under 5 if that zero is sharp. The strongest peak of energy loss can lie far higher. Over 8 eV ε₁ often grazes zero, so the plasmon can be many eV wide, and another zero could have counted. Its energy hasn't been tested against measurement."], "caution": "The crystal's structure or ground state is in some doubt; see the notes after the results.", "values": {"unscreened_plasma_energy_of_free_electrons_eV": 3.16, "least_unscreened_plasma_energy_over_polarisations_eV": 1.23, "polarisation_of_plasmon_and_onset": "along c", "lowest_plasmon_eV": 11.2, "interband_onset_eV": null, "reflectance_percent": {"450 nm": 42, "550 nm": 37, "633 nm": 35, "650 nm": 35}, "permittivity_at_633_nm": {"ε1": 4.6, "ε2": 9.9}, "dip_in_reflectance": {"wavelength_nm": 630, "reflectance_percent": 35}, "interband_ε2": {"0.5 eV": 30, "0.75 eV": 31, "1 eV": 24, "1.25 eV": 16, "1.5 eV": 10, "2 eV": 10, "3 eV": 13, "5 eV": 6.6}, "colour_CIELAB": {"L*": 67, "a*": 1, "b*": -5, "C*": 5}, "sunlight_absorbed_by_an_opaque_piece_percent": 53, "daylight_through_a_10_nm_film_percent": 38, "width_of_hyperbolic_range_eV": 0.27, "absorption_of_a_small_sphere_in_water_um2_per_um3": {"400 to 700 nm": 14, "700 to 1350 nm": 10}, "mean_interband_ε2_from_800_to_2500_nm": 22}, "structure": {"cell": {"a": 5.026, "b": 27.393, "c": 4.366}, "sites": [["Ba", "4c", 0, 0.0707, 0.25], ["Ba", "4c", 0, 0.7995, 0.25], ["Ge", "4c", 0, 0.3831, 0.25], ["Ge", "4c", 0, 0.4771, 0.25], ["Ge", "4c", 0, 0.6694, 0.25]], "relaxed_in": "r²SCAN", "starting_structure": "a calculated one from the Alexandria database"}, "ground_state": {"method": "r²SCAN", "program": "dft", "energy_above_hull_meV_per_atom": 64, "magnetic_order": "none"}, "notes_on_the_results": {"notes": ["The free electrons' plasma energy is 3.16 eV (2.4 along a, 1.2 along b and 4.8 along c). The plasmon is given for light polarised along c, where the crystal conducts best. That polarisation's ε₁ first rises through zero at 1.66 eV, but with an ε₂ of 11 that is too damped to count as a plasmon. The lowest zero that is sharp, or has little loss, is the plasmon at 11.20 eV.", "Up to 8 eV, the mean ε₂ of the transitions between bands has a local peak of 14 at 2.8 eV. For light polarised along c, the ε₂ of the transitions between bands is already over 1 at 0.3 eV, the lowest energy that is looked at, so no onset is given. A clear window, in which it stays under 1 just above the plasmon, is looked for only where the plasmon lies under 5 eV.", "At 633 nm, by axis, ε is 4.0 + 4.6i along a, 6.9 + 13i along b and 3.0 + 12i along c. Depending on the polarisation, it reflects 23% along a, 41% along b and 41% along c, a contrast of 19 points by the unrounded values.", "Between 0.5 and 5 eV, a small sphere of it in water absorbs with its most prominent peak at 1.48 eV, where its cross-section for each volume is 14 μm² per μm³ and ε is 0.48 + 4.7i for the polarisation that absorbs most. By 5 eV that cross-section has risen further, to 75. The sphere's plasmon needs ε₁ near −3.5 and a small ε₂.", "From 0.3 eV, the lowest energy that is looked at, to 0.57 eV the crystal is hyperbolic: ε₁ is negative for one polarisation and positive for another, and in both larger in size than ε₂. The loss matters least at 0.50 eV, where ε is −6.3 + 37i along a, 31 + 26i along b and −62 + 52i along c. Its upper end is set by the negative ε₁, and just beyond it ε is −45 + 45i along c.", "The remaining notes are on the crystal's structure and ground state.", "Learned potentials relaxed some other structures of this formula and put them higher, and DFT didn't calculate them, so one may still be lower."]}, "run_times": {"this_property": ["r²SCAN single point with independent-particle optics (10 atoms, 200 k-points, 100-point k-mesh for the optics, 166 bands, k·p interpolation between the k-points): 2.2 min on 4 vCPUs (AMD EPYC)."]}}